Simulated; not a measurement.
{"formula": "CaCo3Rh3As4", "space_group": "P-6m2", "property": "Bader charges", "method": {"name": "r²SCAN, with Bader's analysis of the density", "program": "our DFT code", "known_error": "In our tests on over 100 crystals, our DFT code's and VASP's mean charges of an element differed by 0.01 e in the median, and by about 0.3 e at most, in perchlorates, where our DFT code's match a calculation with all the electrons."}, "notes": ["Sites are numbered by element in the order of the structure's list, and are given only where an element's atoms differ by 0.05 e or more.", "A Bader charge is not an oxidation state: in a salt it's usually smaller, and in an alloy it also counts how the atoms share the space.", "Our own script averages the atoms' charges, and gives any maximum of the density on a bond between two like atoms of a non-metal or metalloid to those atoms.", "Electrons between the atoms, as in an electride, count as an atom's unless the density has a maximum there.", "The remaining notes are on the crystal's structure and ground state.", "r²SCAN puts the magnetic metals Cr, Fe and Co too low in energy beside many of their compounds, so one that has been made can seem unstable, most of all where that element is among its competing phases.", "A non-collinear magnetic order, of which none was calculated, may be lower.", "r²SCAN can give a metal moments that are too large, or that the real one lacks, and can choose the wrong order."], "caution": "The crystal's structure or ground state is in some doubt; see the notes after the results.", "structure": {"cell": {"a": 7.01, "c": 3.765}, "sites": [["Ca", "1a", 0, 0, 0], ["Co", "3k", 0.2057, 0.7943, 0.5], ["Rh", "3j", 0.5322, 0.4678, 0], ["As", "1c", "1/3", "2/3", 0], ["As", "3k", 0.8178, 0.1822, 0.5]], "relaxed_in": "r²SCAN", "starting_structure": "a calculated one from the Open Quantum Materials Database"}, "values": {"mean_charges_e": {"Ca": 1.36, "Co": 0.21, "Rh": -0.2, "As": -0.34}, "charges_of_unlike_sites_e": {"As1": -0.23, "As2": -0.38}, "mean_basin_volumes_Å3": {"Ca": 12.1, "Co": 11.7, "Rh": 15.7, "As": 16.4}}, "ground_state": {"method": "r²SCAN", "program": "our DFT code", "energy_above_hull_meV_per_atom": 41, "magnetic_order": "antiferromagnetic"}, "notes_on_the_results": {"notes": ["The remaining notes are on the crystal's structure and ground state.", "In its magnetic order, a distortion shifts atoms by up to 0.01 Å, which is averaged out in the structure that is given."]}, "run_times": {"this_property": ["Our DFT code, r²SCAN single point with Bader charges (22 atoms, 384 k-points, spin-polarised): 7.3 min on 16 vCPUs (Intel Xeon)."]}}